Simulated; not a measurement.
{"formula": "Cs3In2PuBr9", "space_group": "C2/m", "property": "Bader charges", "method": {"name": "r²SCAN+U (U = 1 eV on Pu), with Bader's analysis of the density", "program": "our DFT code", "known_error": "In our tests on over 100 crystals, our DFT code's and VASP's mean charges of an element differed by 0.01 e in the median, and by about 0.3 e at most, in perchlorates, where our DFT code's match a calculation with all the electrons."}, "notes": ["A Bader charge is not an oxidation state: in a salt it's usually smaller, and in an alloy it also counts how the atoms share the space.", "Our own script averages the atoms' charges, and gives any maximum of the density on a bond between two like atoms of a non-metal or metalloid to those atoms.", "Electrons between the atoms, as in an electride, count as an atom's unless the density has a maximum there.", "The values leave out spin–orbit coupling.", "The remaining notes are on the crystal's structure and ground state.", "The ground state's moments on plutonium are the spins alone, without the orbital moments that spin–orbit coupling brings. The real moments on plutonium, and their order, may be quite different, and in many such metals they vanish.", "An order of f orbitals can distort a crystal far more here than it really does.", "r²SCAN+U can choose the wrong magnetic order, or give one to a crystal that really has none."], "caution": "The crystal's structure or ground state is in some doubt; see the notes after the results.", "values": {"mean_charges_e": {"Cs": 0.89, "In": 0.93, "Pu": 1.9, "Br": -0.71}, "mean_basin_volumes_Å3": {"Cs": 43.8, "In": 24.4, "Pu": 21.4, "Br": 43.3}}, "structure": {"cell": {"a": 14.16, "b": 8.142, "c": 10.409, "beta": 90.07}, "sites": [["Cs", "2a", 0, 0, 0], ["Cs", "4i", 0.3396, 0, 0.3148], ["In", "4i", 0.3314, 0, 0.843], ["Pu", "2c", 0, 0, 0.5], ["Br", "2b", 0, 0.5, 0], ["Br", "4e", 0.25, 0.25, 0], ["Br", "4i", 0.1366, 0, 0.705], ["Br", "8j", 0.1081, 0.2487, 0.3711]], "relaxed_in": "r²SCAN+U (U = 1 eV on Pu)", "starting_structure": "a calculated one from the Alexandria database"}, "ground_state": {"method": "r²SCAN+U", "program": "our DFT code", "energy_above_hull_meV_per_atom": 52, "magnetic_order": "antiferromagnetic", "kind_of_order_is_decided_in_this_method": false}, "notes_on_the_results": {"notes": ["The remaining notes are on the crystal's structure and ground state.", "The crystal's relaxation began in space group P-3m1 with 15 atoms in the primitive cell, and didn't keep that symmetry.", "The magnetic order is undecided, since the lowest states are too close to rank with confidence.", "The crystal comes out as a metal with its U, which suits insulators: a U favours moments, and an order of charges or orbitals that would open a gap can be missed."]}, "run_times": {"this_property": ["Our DFT code, r²SCAN+U single point with Bader charges (30 atoms, 72 k-points, spin-polarised): 3.4 min on 16 vCPUs (Intel Xeon)."]}}